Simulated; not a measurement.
{"formula": "NaSr2TeO6", "space_group": "P2_1/c", "property": "plasma frequency and Fermi velocity", "method": {"name": "r²SCAN", "program": "The DFT code and BoltzTraP2 26.3.1", "known_error": "In our tests on 28 metals, its plasma frequencies missed the measured ones by 13% in the median and were mostly too high, most of all in the magnets Fe and FeSn, at 1.7 and 2.6 times the measured."}, "notes": ["BoltzTraP2 interpolated the bands from 534 irreducible k-points. The sums over the Fermi surface are at 300 K, without spin–orbit coupling. The plasma frequency is Drude's, unscreened. All electrons are taken to have one mean free path λ, which isn't calculated. Correlations that make electrons heavier are left out.", "These are the figures of the magnetic order that is given, and can change much with that order.", "The remaining notes are on the crystal's structure and ground state.", "Without a U, r²SCAN can turn an insulating oxide or halide with moments into a metal.", "r²SCAN can give a metal moments that are too large, or that the real one lacks, and can choose the wrong order."], "caution": "The crystal's structure or ground state is in some doubt; see the notes after the results.", "values": {"plasma_frequency_eV": 0.4, "rms_fermi_velocity_1e5_m_per_s": 0.56, "resistivity_times_mean_free_path_1e-16_ohm_m2": 184, "lowest_plasma_frequency_eV": 0.32, "highest_plasma_frequency_eV": 0.52, "resistivity_times_mean_free_path_along_best_axis_1e-16_ohm_m2": 117, "resistivity_times_mean_free_path_along_worst_axis_1e-16_ohm_m2": 281, "spin_polarisation_of_current_percent": -100}, "structure": {"cell": {"a": 5.763, "b": 5.954, "c": 9.9, "beta": 124.64}, "sites": [["Na", "2a", 0, 0, 0], ["Sr", "4e", 0.2319, 0.0507, 0.7462], ["Te", "2d", 0.5, 0, 0.5], ["O", "4e", 0.1955, 0.1841, 0.4627], ["O", "4e", 0.2708, 0.7368, 0.4519], ["O", "4e", 0.3573, 0.0289, 0.2727]], "relaxed_in": "r²SCAN", "starting_structure": "a calculated one from the Alexandria database"}, "ground_state": {"method": "r²SCAN", "program": "dft", "energy_above_hull_meV_per_atom": 55, "magnetic_order": "ferromagnetic", "kind_of_order_is_decided_in_this_method": false}, "notes_on_the_results": {"notes": ["The plasma frequency is 0.52 eV along b, 0.34 at 17° from the normal to the ab plane and 0.32 at 17° from a, with a root mean square of 0.40.", "The resistivity times λ is 117 × 10⁻¹⁶ Ω m² along b, 238 at 8° from c and 281 at 8° from the normal to the bc plane, with a harmonic mean of 184.", "The mean plasma frequency is 0.01 eV for the majority spin and 0.40 eV for the minority spin, which add in squares. In these sums the two spins have 0.00 and 0.27 states per eV and atom. With one relaxation time, the current's spin polarisation is 100%, in favour of the minority spin.", "The remaining notes are on the crystal's structure and ground state.", "The magnetic order is undecided, since the lowest states are too close to rank with confidence."]}, "run_times": {"this_property": ["r²SCAN single point with band energies, 5 runs (20 atoms, 336 k-points, spin-polarised): from 31 s (bands at 220 k-points) to 1.7 min (bands at 320 k-points) on 16 vCPUs, summing to 5.5 min.", "BoltzTraP2, band interpolation and Boltzmann transport, 3 runs (20 atoms, 12 bands): from 3 s (84 irreducible k-points) to 7 s (534 irreducible k-points) on 4 vCPUs (AMD EPYC), summing to 13 s.", "Together these used 88 vCPU-minutes."]}}